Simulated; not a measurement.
{"formula": "GaAlN2", "space_group": "P-4m2", "property": "Pockels effect", "method": {"name": "r²SCAN perturbation theory for χ⁽²⁾, the Raman tensors, the Born charges and the vibrations at Γ, in a clamped cell at 0 K and at low optical frequency", "program": "The DFT code for χ⁽²⁾, the Raman tensors and the refractive indices for the vibrations, the Born charges and the clamped permittivity for the crystal's structure, with our own scripts for combining those by Veithen, Gonze and Ghosez's formula", "known_error": "In our tests on ten bulk crystals with gaps over 1.5 eV in r²SCAN, a main entry was typically 16% from the measured one and 0.6 to 1.3 times it, but three or four times off against films of AlN and GaN, and other entries were rougher."}, "notes": ["r is in Voigt's notation, with x, y and z along a, b and c. Symmetry gives the entries that aren't listed, and all change sign in the inverted crystal.", "Each largest value is over all polarisations of the light and directions of the field. The field's sense, which isn't given, is the one that makes r positive, and its parts' signs follow that.", "A field E changes the refractive index n by −n³rE/2.", "The remaining notes are on the crystal's structure and ground state.", "The gap in r²SCAN is typically 20 to 30% too narrow, by our tests."], "caution": "The crystal's structure or ground state is in some doubt; see the notes after the results.", "values": {"largest_r_pm_per_V": 0.33, "largest_n3r_pm_per_V": 3.54, "largest_n3r_over_the_permittivity_along_the_field_pm_per_V": 0.4, "of_the_largest_r": {"light_polarised": "at θ = 50° from z and φ = 0° from x", "field": "at θ = 64° from z and φ = 0° from x", "electrons_part_pm_per_V": -0.46, "ions_part_pm_per_V": 0.79, "clamped_permittivity_along_the_field": 8.85, "vibrations_that_give_most": [{"frequency_cm-1": 583, "part_pm_per_V": 0.62, "kinetic_energy": "87% on N"}, {"frequency_cm-1": 628, "part_pm_per_V": 0.13, "kinetic_energy": "58% on N and 42% on Al"}]}, "r_pm_per_V": {"r51": -0.31, "r13": -0.24}, "electrons_parts_pm_per_V": {"r51": 0.4, "r13": 0.4}, "ions_parts_pm_per_V": {"r51": -0.71, "r13": -0.65}, "refractive_indices_for_light_polarised": {"across c": 2.198, "along c": 2.194}}, "structure": {"cell": {"a": 3.139, "c": 4.423}, "sites": [["Ga", "1a", 0, 0, 0], ["Al", "1c", 0.5, 0.5, 0.5], ["N", "2g", 0, 0.5, 0.2609]], "relaxed_in": "r²SCAN", "starting_structure": "a calculated one from the Open Quantum Materials Database"}, "ground_state": {"method": "r²SCAN", "program": "dft", "energy_above_hull_meV_per_atom": 16, "magnetic_order": "none"}, "notes_on_the_results": {"notes": ["The electrons' response keeps r²SCAN's own gap, which is about 3.4 eV on its k-mesh, though a mesh can miss the band edges. The cell is clamped, as above its acoustic resonances, so the part that a piezoelectric strain adds is left out.", "The product n³r is largest for about the same light and field as r.", "The ratio of n³r to the clamped permittivity along the field is largest for about the same light and field as r.", "The structure was relaxed with older ones. The vibrations and the Born charges have the older ones too.", "The remaining notes are on the crystal's structure and ground state.", "Another structure of this formula, one from the Materials Project in space group P3m1, lies 8 meV per atom below the crystal."]}, "run_times": {"this_property": ["r²SCAN DFPT Γ-point phonons, permittivity and Born charges with their ground state (4 atoms, 192 k-points, further k-points of its own for the field's response): 11 s on 4 vCPUs (AMD EPYC).", "r²SCAN DFPT Raman tensors and χ⁽²⁾ with their ground state (4 atoms, 100 k-points, further k-points of its own for the field's response): 21 s on 16 vCPUs (Intel Xeon).", "Together these used 6.4 vCPU-minutes."]}}